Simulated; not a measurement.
{"formula": "C12H10Br2O6", "space_group": "P2_1/c", "property": "band gap", "method": {"name": "HSE06, without phonons or spin–orbit coupling, but for the values that name the coupling", "program": "dft", "known_error": ""}, "structure": {"cell": {"a": 10.054, "b": 4.926, "c": 15.25, "beta": 116.3}, "sites": [["C", "4e", 0.0332, 0.207, 0.1491], ["C", "4e", 0.141, 0.0813, 0.6493], ["C", "4e", 0.2292, 0.6727, 0.4161], ["C", "4e", 0.3696, 0.6655, 0.9638], ["C", "4e", 0.4059, 0.5035, 0.8959], ["C", "4e", 0.4596, 0.6705, 0.06], ["H", "4e", 0.0347, 0.0226, 0.1098], ["H", "4e", 0.0511, 0.1523, 0.2229], ["H", "4e", 0.1222, 0.0315, 0.5749], ["H", "4e", 0.1319, 0.603, 0.1859], ["H", "4e", 0.2537, 0.1571, 0.6897], ["O", "4e", 0.1144, 0.6715, 0.9012], ["O", "4e", 0.2254, 0.064, 0.8942], ["O", "4e", 0.3314, 0.5246, 0.808], ["Br", "4e", 0.4191, 0.6193, 0.6473]], "relaxed_in": "r²SCAN+rVV10", "starting_structure": "a measured one from the Crystallography Open Database"}, "values": {"band_gap_eV": 2.8, "gap_type": "direct", "valence_top_at": "Γ", "conduction_bottom_at": "Γ", "least_direct_gap_eV": 2.8, "band_gap_with_spin_orbit_eV": 2.8}, "ground_state": {"method": "r²SCAN+rVV10", "program": "dft", "energy_above_hull_meV_per_atom": 297, "band_gap_eV": 1.83, "magnetic_order": "none"}, "notes_on_the_results": {"notes": ["Spin–orbit coupling doesn't change the gap in r²SCAN on this structure, and so is taken not to change HSE06's."]}, "run_times": {"this_property": ["HSE06 single point with band energies (60 atoms, 18 k-points, bands at 6 k-points): 84 s on 32 vCPUs (Intel Xeon).", "r²SCAN single point, 2 runs (60 atoms): 9 s (18 k-points) and 26 s (60 k-points) on 16 vCPUs.", "r²SCAN single point with band energies, 2 runs (60 atoms, 18 k-points): 7 s (bands at 5 k-points) and 34 s (bands at 61 k-points) on 16 vCPUs.", "r²SCAN+SOC single point with band energies (60 atoms, 18 k-points, with a search for the band edges over many further k-points): 18 s on 16 vCPUs (AMD EPYC).", "Together these used 70 vCPU-minutes.", "Of these, the runs added for a study of the band edges with spin–orbit coupling (methods run: r²SCAN, r²SCAN+SOC) used 25 vCPU-minutes.", "A calculation may also rest on runs that weren't added for it."]}}